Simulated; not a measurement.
{"formula": "U2Se3S", "space_group": "C2/m", "property": "orbital make-up of the electronic states", "method": {"name": "r²SCAN+rVV10, with Löwdin's projections of the states", "program": "our DFT code", "known_error": "In our tests on 61 crystals, our DFT code and VASP agreed within 0.05 eV on a centre and 1 point on a share nine times in ten, but another choice of orbitals often changes a share by 10 to 60% of itself, and typically moves a centre by 0.1 eV, or by 0.3 for an early metal's d and 0.7 for a metal's p."}, "notes": ["Our DFT code projects the states on free atoms' orbitals, made orthogonal by Löwdin's method, and our own script averages over energy, so counts and shares are approximate.", "A shell's centre is the mean energy of the middle 80% of its filled states, over all its element's atoms, and its marks are the means around their 10% and 90% points. Its count includes its share of the bonds, so a formally empty shell has one too.", "Energies are from the valence-band top, and states are counted down to −12 eV, or −17 for U 6d, Se 4p and S 3p. A shell may have gaps between its marks, so its centre is a mean and needn't be a level. Weight in a distant band can pull a mark far out, and the centre too.", "In reality the 5f states of U are much changed by spin–orbit coupling and by correlation, which are left out, so their figures are only a rough guide.", "The shares of the highest filled and the lowest empty state are means over any states that are degenerate with them. Those within 0.3 eV can differ, since a flatter band nearby can outweigh that state.", "The rest of the states lies in shells that aren't named, such as most elements' outer s, or in no orbital, as between the atoms. Most metals' empty p shells aren't projected on, so their neighbours' counts and shares take in part of that weight.", "The d shell of U is wide enough to take in part of the neighbours' states, so its weight in the filled states can be too high.", "These states are calculated without spin–orbit coupling, which would split Se 4p.", "The remaining notes are on the crystal's structure and ground state.", "A partly filled 5f shell has several states in r²SCAN, and a calculation can end in one that is up to 0.1 eV per atom above the lowest, with another gap and another ranking of the magnetic orders.", "The ground state's moments on uranium are the spins alone, without the orbital moments that spin–orbit coupling brings. The real moments on uranium, and their order, may be quite different, or they may vanish.", "r²SCAN puts the filled 5f levels of uranium too high and the empty ones too low, so the real gap may be much wider than r²SCAN's.", "r²SCAN+rVV10 can choose the wrong magnetic order, or give one to a crystal that really has none."], "caution": "The crystal's structure or ground state is in some doubt; see the notes after the results.", "structure": {"cell": {"a": 16.13, "b": 4.297, "c": 10.757, "beta": 116.65}, "sites": [["U", "4i", 0.1142, 0, 0.4273], ["U", "4i", 0.3584, 0, 0.1713], ["Se", "4i", 0.1614, 0, 0.0138], ["Se", "4i", 0.2793, 0, 0.3855], ["Se", "4i", 0.4499, 0, 0.769], ["S", "4i", 0.0738, 0, 0.6556]], "relaxed_in": "r²SCAN+rVV10", "starting_structure": "a calculated one from the Alexandria database"}, "values": {"filled_shells": {"U 6d": {"electrons_per_atom": 2.3, "centre_eV": null, "lower_mark_eV": null, "upper_mark_eV": -2.0}, "U 5f": {"electrons_per_atom": 2.9, "centre_eV": -1.01, "lower_mark_eV": -2.7, "upper_mark_eV": -0.3}, "Se 4p": {"electrons_per_atom": 4.3, "centre_eV": -2.62, "lower_mark_eV": -4.1, "upper_mark_eV": -1.5}, "S 3p": {"electrons_per_atom": 4.3, "centre_eV": -3.75, "lower_mark_eV": -5.0, "upper_mark_eV": -1.8}}, "shares_within_0.3_eV_of_the_valence_band_top_percent": {"U 5f": 83, "Se 4p": 7, "U 6d": 6, "S 3p": 3, "the rest": 1}, "shares_within_0.3_eV_of_the_conduction_band_bottom_percent": {"U 5f": 87, "Se 4p": 6, "U 6d": 4, "S 3p": 1, "the rest": 2}, "shares_of_the_highest_filled_state_percent": {"U 5f": 84, "Se 4p": 7, "U 6d": 6, "S 3p": 2, "the rest": 1}, "shares_of_the_lowest_empty_state_percent": {"U 5f": 90, "Se 4p": 7, "U 6d": 2, "the rest": 2}}, "ground_state": {"method": "r²SCAN+rVV10", "program": "our DFT code", "energy_above_hull_meV_per_atom": 35, "magnetic_order": "antiferromagnetic"}, "notes_on_the_results": {"notes": ["Part of U 6d lies far down, among the s bands, which pull its lower mark down to −12.8 eV, and can pull its centre too, which comes out at −4.69 eV, so neither is given as a value.", "The remaining notes are on the crystal's structure and ground state.", "The ground state's band edges weren't searched for again with spin–orbit coupling, so its gap with that may be too wide."]}, "run_times": {"this_property": ["Our DFT code, r²SCAN+rVV10 single point with density of states (24 atoms, 147 k-points, 676-point k-mesh for the density of states, spin-polarised): 24 min on 16 vCPUs (Intel Xeon)."]}}